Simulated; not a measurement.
{"formula": "RbSrBr2Cl", "space_group": "Cmcm", "property": "refractive index and optical absorption", "method": {"name": "r²SCAN+rVV10 by independent particles, moved to HSE06's gap, without excitons, local fields, phonons or spin–orbit coupling", "program": "dft", "known_error": "In our tests on 54 crystals with direct gaps over 1.2 eV, it missed the refractive index measured below the gap by 3% on average, while Abbe numbers were about a quarter too high, and absorption near the edge was often only half the measured."}, "notes": ["The onsets rest on HSE06's gap, which is too narrow in such halides, and leave out excitons, which lower a real edge and so take back part of that error. In our tests on five, that gap lay from 1.5 eV under the measured edge of absorption to 0.3 above it.", "The remaining notes are on the crystal's structure and ground state.", "The gap of a halide in r²SCAN+rVV10 is typically 25 to 35% too narrow, by our tests."], "caution": "Some of these results are doubtful; see the notes after them.", "structure": {"cell": {"a": 4.452, "b": 14.485, "c": 10.643}, "sites": [["Rb", "4c", 0, 0.2633, 0.25], ["Sr", "4a", 0, 0, 0], ["Br", "8f", 0, 0.3622, 0.5578], ["Cl", "4c", 0, 0.9282, 0.25]], "relaxed_in": "r²SCAN+rVV10", "starting_structure": "a calculated one, made by putting other elements into a structure from the Materials Project or the Crystallography Open Database and relaxing it with the learned potential PET-OMat"}, "values": {"refractive_index_at_long_wavelengths": 1.68, "electronic_permittivity": 2.83, "refractive_index_at_589_nm": 1.71, "refractive_index_at_589_nm_by_polarisation": {"along a": 1.72, "along b": 1.71, "along c": 1.69}, "birefringence_at_long_wavelengths": 0.024, "birefringence_at_589_nm": 0.027, "abbe_number": 40, "onset_of_direct_absorption_at_1_per_μm_eV": 5.99, "onset_above_band_gap_eV": 0.16, "onset_of_direct_absorption_at_10_per_μm_eV": 6.5, "direct_absorption_at_589_nm_per_μm": 0, "efficiency_of_an_ideal_solar_cell_0.5_μm_thick_by_direct_absorption_percent": 0.0}, "ground_state": {"method": "r²SCAN+rVV10", "program": "dft", "energy_above_hull_meV_per_atom": 19, "magnetic_order": "none"}, "notes_on_the_results": {"notes": ["Every transition is moved up by 0.62 eV, which makes the least direct gap 5.84 eV, as in HSE06. That is also its band gap.", "The transition across r²SCAN+rVV10's least direct gap, at Γ, is allowed: its Kane energy 2|p|²/m is 1.25 eV, as a mean over polarisations (0.00 along a, 0.00 along b and 3.7 along c). Another strong transition lies only 0.14 eV higher, and isn't counted.", "Some polarisation reaches 1 per μm at 5.88 eV, and at 6.15 eV all of them do, a spread of 0.27 eV. By axis, it is first reached at 6.15 eV along a, 5.99 eV along b and 5.88 eV along c.", "Up to 13 eV, the mean ε₂, smoothed by 0.1 eV, has a peak of 4.6 at 9.2 eV.", "Spin–orbit coupling, which is left out, narrows the band gap by 0.08 eV, and may move the onsets by as much."]}, "run_times": {"this_property": ["HSE06 single point with band energies (10 atoms, 24 k-points, bands at 3 k-points): 12 s on 16 vCPUs (Intel Xeon).", "r²SCAN+rVV10 single point with independent-particle optics (10 atoms, 81 k-points, 109 bands, k·p interpolation between the k-points): 1.9 min on 4 vCPUs (Intel Xeon).", "r²SCAN+rVV10 single point with independent-particle optics (10 atoms, 81 k-points, 1 k-point for the optics, 42 empty bands): 32 s on 4 vCPUs (Intel Xeon).", "Together these used 13 vCPU-minutes."]}}